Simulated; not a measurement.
{"formula": "Ta5Ge3", "space_group": "I4/mcm", "property": "optical response and colour of a metal", "method": {"name": "r²SCAN", "program": "dft", "known_error": "In our tests on 21 metals, its reflectance near 633 nm missed the measured one by 4 percentage points in the median, but by 19 to 28 in copper, TiN and AuAl₂, and in an earlier test by 38 in VN."}, "notes": ["The spectrum is that of independent particles, without local fields or spin–orbit coupling. The free electrons' damping isn't calculated, but taken as 0.1 eV. The transitions between bands are smeared by 0.1 eV, and their lifetimes, which would smooth peaks and dips, are left out.", "A reflectance is a flat surface's at normal incidence, and the colour is that of its mirror reflection in daylight. They and ε are means over polarisations. The film is free-standing and has that mean ε, and the sunlight is AM1.5G. The sphere is far smaller than the wavelength, and a value for a range is a mean over photon energy.", "The lowest plasmon is taken as the first energy at which ε₁ rises through zero with an ε₂ under 2, or under 5 if that zero is sharp. The strongest peak of energy loss can lie far higher. Over 8 eV ε₁ often grazes zero, so the plasmon can be many eV wide, and another zero could have counted. Its energy hasn't been tested against measurement."], "structure": {"cell": {"a": 6.627, "c": 12.024}, "sites": [["Ta", "4c", 0, 0, 0], ["Ta", "16l", 0.1609, 0.6609, 0.1539], ["Ge", "4a", 0, 0, 0.25], ["Ge", "8h", 0.364, 0.864, 0]], "relaxed_in": "r²SCAN", "starting_structure": "a calculated one from the Materials Project"}, "values": {"unscreened_plasma_energy_of_free_electrons_eV": 4.03, "least_unscreened_plasma_energy_over_polarisations_eV": 3.89, "polarisation_of_plasmon_and_onset": "none, as they are those of the mean ε", "lowest_plasmon_eV": 21.12, "interband_onset_eV": null, "reflectance_percent": {"450 nm": 45, "550 nm": 50, "633 nm": 51, "650 nm": 52}, "permittivity_at_633_nm": {"ε1": 1.8, "ε2": 19}, "interband_ε2": {"0.5 eV": 68, "0.75 eV": 44, "1 eV": 31, "1.25 eV": 31, "1.5 eV": 24, "2 eV": 18, "3 eV": 14, "5 eV": 14}, "colour_CIELAB": {"L*": 76, "a*": -1, "b*": 4, "C*": 4}, "sunlight_absorbed_by_an_opaque_piece_percent": 44, "daylight_through_a_10_nm_film_percent": 25, "width_of_hyperbolic_range_eV": 0.0, "absorption_of_a_small_sphere_in_water_um2_per_um3": {"400 to 700 nm": 14, "700 to 1350 nm": 5.4}, "mean_interband_ε2_from_800_to_2500_nm": 37}, "ground_state": {"method": "r²SCAN", "program": "dft", "energy_above_hull_meV_per_atom": 0, "magnetic_order": "none"}, "notes_on_the_results": {"notes": ["The free electrons' plasma energy is 4.03 eV (4.1 across c and 3.9 along c). The mean ε₁ first rises through zero at 1.78 eV, but with an ε₂ of 20 that is too damped to count as a plasmon. The lowest zero that is sharp, or has little loss, is the plasmon at 21.12 eV.", "The mean ε₂ of the transitions between bands is already over 1 at 0.3 eV, the lowest energy that is looked at, so no onset is given. A clear window, in which it stays under 1 just above the plasmon, is looked for only where the plasmon lies under 5 eV.", "At 633 nm, depending on the polarisation, it reflects 50% across c and 53% along c, a contrast of 4 points by the unrounded values.", "The absorption of a small sphere of it in water has no strong, clear peak between 0.5 and 5 eV, but rises to 34 μm² per μm³ by 5 eV. The sphere's plasmon needs ε₁ near −3.5 and a small ε₂.", "From 5.17 eV to 5.60 eV, ε₁ is negative for one polarisation and positive for another, and that is the widest of several such stretches. But to count as hyperbolic it has to be larger in size than ε₂ in both, and no such range is 0.05 eV wide. Within that stretch it comes nearest at 5.36 eV, where ε is 0.91 + 12i across c and −0.81 + 12i along c."]}, "run_times": {"this_property": ["r²SCAN single point with independent-particle optics (16 atoms, 245 k-points, 129 empty bands): 31 min on 4 vCPUs (AMD EPYC)."]}}